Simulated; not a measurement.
{"formula": "LaSc2O2N", "space_group": "P-3m1", "property": "orbital make-up of the electronic states", "method": {"name": "r²SCAN, with Löwdin's projections of the states", "program": "our DFT code", "known_error": "In our tests on 61 crystals, our DFT code and VASP agreed within 0.05 eV on a centre and 1 point on a share nine times in ten, but another choice of orbitals often changes a share by 10 to 60% of itself, and typically moves a centre by 0.1 eV, or by 0.3 for an early metal's d and 0.7 for a metal's p."}, "notes": ["Our DFT code projects the states on free atoms' orbitals, made orthogonal by Löwdin's method, and our own script averages over energy, so counts and shares are approximate.", "A shell's centre is the mean energy of the middle 80% of its filled states, over all its element's atoms, and its marks are the means around their 10% and 90% points. Its count includes its share of the bonds, so a formally empty shell has one too.", "What a shell has below the lowest energy that is counted, as in the 2s bands of N, O and F, is left out, so its count can be short.", "Energies are from the Fermi level, and states are counted down to −12 eV. A shell may have gaps between its marks, so its centre is a mean and needn't be a level. Weight in a distant band can pull a mark far out, and the centre too.", "Densities of states are of both spins, and are converged to about 5%, except beside narrow peaks and in dips. Those at the Fermi level are averaged over about 0.1 eV, so beside a steep edge they take in its tail.", "The rest of the states lies in shells that aren't named, such as most elements' outer s, or in no orbital, as between the atoms. Most metals' empty p shells aren't projected on, so their neighbours' counts and shares take in part of that weight.", "The d shells of La and Sc are wide enough to take in part of the neighbours' states, so their weight in the filled states and at the Fermi level can be too high.", "The f shell of La is empty in the free atom, so its count is mixed in from other states, and its weight in the filled states and at the Fermi level depends much on the projection."], "values": {"filled_shells": {"La 5d": {"electrons_per_atom": 1.9, "centre_eV": -2.54, "lower_mark_eV": -6.7, "upper_mark_eV": -0.3}, "La 4f": {"electrons_per_atom": 0.2, "centre_eV": -2.54, "lower_mark_eV": -6.2, "upper_mark_eV": -0.2}, "Sc 3d": {"electrons_per_atom": 1.4, "centre_eV": -4.72, "lower_mark_eV": -6.6, "upper_mark_eV": -1.3}, "O 2p": {"electrons_per_atom": 4.9, "centre_eV": -5.92, "lower_mark_eV": -6.8, "upper_mark_eV": -4.8}, "N 2p": {"electrons_per_atom": 4.3, "centre_eV": -4.21, "lower_mark_eV": -5.9, "upper_mark_eV": -3.5}}, "states_at_the_fermi_level_per_eV_per_atom": 0.18, "mean_states_per_eV_per_atom_in_ranges_from_the_fermi_level": {"−1.5 to 0 eV": 0.18, "−0.3 to 0 eV": 0.22, "0 to 0.3 eV": 0.19, "0 to 1.5 eV": 0.37}, "shares_at_the_fermi_level_percent": {"Sc 3d": 54, "La 5d": 27, "La 4f": 8, "O 2p": 6, "N 2p": 2, "the rest": 4}, "states_at_the_fermi_level_per_eV_per_atom_of_its_element": {"La 5d": 0.29, "La 4f": 0.084, "Sc 3d": 0.29, "O 2p": 0.034, "N 2p": 0.019}}, "structure": {"cell": {"a": 3.234, "c": 8.541}, "sites": [["La", "1a", 0, 0, 0], ["Sc", "2d", "1/3", "2/3", 0.3509], ["O", "2d", "1/3", "2/3", 0.783], ["N", "1b", 0, 0, 0.5]], "relaxed_in": "r²SCAN", "starting_structure": "a calculated one from the Open Quantum Materials Database"}, "ground_state": {"method": "r²SCAN", "program": "our DFT code", "energy_above_hull_meV_per_atom": 55, "magnetic_order": "none"}, "notes_on_the_results": {"notes": ["Within 1.5 eV of the Fermi level the density of states, per eV and atom and averaged over about 0.1 eV, is highest (0.55) at the upper end of that range. Within 1.5 eV of the Fermi level it is lowest (0.12) at the lower end of that range."]}, "run_times": {"this_property": ["Our DFT code, r²SCAN single point with density of states (6 atoms, 676 k-points, 4,232-point k-mesh for the density of states): 9 s on 16 vCPUs (AMD EPYC)."]}}